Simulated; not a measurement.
{"formula": "NaFeF3", "space_group": "Pnma", "property": "orbital make-up of the electronic states", "method": {"name": "r²SCAN+U (U = 2.5 eV on Fe), with Löwdin's projections of the states", "program": "our DFT code", "known_error": "In our tests on eleven compounds of Cr to Ni, VASP's U, which acts on other orbitals than our DFT code's, gave the d states 1 to 9 points more of the valence edge, in one made the lowest empty state another band's, and moved the d states' centre up by up to 0.4 eV and the anion's p down by up to 0.6 in the five where those were compared, while another choice of orbitals often changes a share by 10 to 60% of itself."}, "notes": ["Our DFT code projects the states on free atoms' orbitals, made orthogonal by Löwdin's method, and our own script averages over energy, so counts and shares are approximate.", "A shell's centre is the mean energy of the middle 80% of its filled states, over all its element's atoms, and its marks are the means around their 10% and 90% points. Its count includes its share of the bonds, so a formally empty shell has one too.", "What a shell has below the lowest energy that is counted, as in the 2s bands of N, O and F, is left out, so its count can be short.", "Energies are from the valence-band top, and states are counted down to −12 eV. A shell may have gaps between its marks, so its centre is a mean and needn't be a level. Weight in a distant band can pull a mark far out, and the centre too.", "The U lowers the filled states of the shell that it acts on and raises the empty ones, so these figures depend on its size.", "The shares of the highest filled and the lowest empty state are means over any states that are degenerate with them. Those within 0.3 eV can differ, since a flatter band nearby can outweigh that state.", "The remaining notes are on the crystal's structure and ground state.", "In our tests on five chlorides and bromides, the gap in r²SCAN with a U was up to 1.5 eV too narrow. We have tested no fluoride, whose gap may be several eV too narrow.", "r²SCAN+U can choose the wrong magnetic order, or give one to a crystal that really has none."], "caution": "Some of these results are doubtful; see the notes after them.", "structure": {"cell": {"a": 5.639, "b": 7.923, "c": 5.427}, "sites": [["Na", "4c", 0.0581, 0.25, 0.4831], ["Fe", "4a", 0, 0, 0], ["F", "4c", 0.4443, 0.25, 0.6193], ["F", "8d", 0.2069, 0.5636, 0.6868]], "relaxed_in": "r²SCAN+U (U = 2.5 eV on Fe)", "starting_structure": "a calculated one from the Materials Project"}, "values": {"filled_shells": {"Fe 3d": {"electrons_per_atom": 6.1, "centre_eV": -3.29, "lower_mark_eV": -6.5, "upper_mark_eV": -0.4}, "F 2p": {"electrons_per_atom": 5.8, "centre_eV": -5.18, "lower_mark_eV": -6.7, "upper_mark_eV": -3.6}}, "shares_within_0.3_eV_of_the_valence_band_top_percent": {"Fe 3d": 93, "F 2p": 7}, "shares_within_0.3_eV_of_the_conduction_band_bottom_percent": {"Fe 3d": 6, "F 2p": 2, "the rest": 92}, "shares_of_the_highest_filled_state_percent": {"Fe 3d": 92, "F 2p": 8}, "shares_of_the_lowest_empty_state_percent": {"Fe 3d": 3, "F 2p": 1, "the rest": 96}}, "ground_state": {"method": "r²SCAN+U", "program": "our DFT code", "energy_above_hull_meV_per_atom": 0, "magnetic_order": "antiferromagnetic"}, "notes_on_the_results": {"notes": ["The rest of the states lies in shells that aren't named, such as most elements' outer s, or in no orbital, as between the atoms. At the conduction-band bottom it is so large that the named shells are a poor description. Most metals' empty p shells aren't projected on, so their neighbours' counts and shares take in part of that weight.", "The remaining notes are on the crystal's structure and ground state.", "The electrons with a U may settle in several states, and this is the lowest that a search found in this cell."]}, "run_times": {"this_property": ["Our DFT code, r²SCAN+U single point with density of states (20 atoms, 100 k-points, 700-point k-mesh for the density of states, spin-polarised): 74 s on 16 vCPUs (AMD EPYC)."]}}